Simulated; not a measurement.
{"formula": "K2InVF6", "space_group": "P-1", "property": "magnetic ground state among collinear orders", "method": {"name": "r²SCAN+U (U = 1 eV on V)", "program": "dft", "known_error": "On oxides and halides with a U in our tests, it told rightly whether a magnet has a net moment or is an antiferromagnet in 158 of 184, missed measured ordered moments by 0.3 μB on average, and gave an order to 10 of 11 that really have none. Its competing phases and elements may have used any of our builds. Put on one zero, their energies agreed within 0.13 meV per atom in nine of ten, but about one magnetic run in fifty ended in another state."}, "notes": ["The moments are spins alone, and a site's is that within a sphere whose radius is about 0.4 of its atom's shortest bond.", "In our tests on five chlorides and bromides, the gap in r²SCAN with a U was up to 1.5 eV too narrow. We have tested no fluoride, whose gap may be several eV too narrow."], "caution": "Some of these results are doubtful; see the notes after them.", "structure": {"cell": {"a": 6.031, "b": 6.184, "c": 6.245, "alpha": 62.77, "beta": 62.01, "gamma": 61.12}, "sites": [["K", "2i", 0.2407, 0.261, 0.2716], ["In", "1a", 0, 0, 0], ["V", "1h", 0.5, 0.5, 0.5], ["F", "2i", 0.2181, 0.3388, 0.6717], ["F", "2i", 0.2427, 0.7986, 0.6145], ["F", "2i", 0.4039, 0.6576, 0.194]], "relaxed_in": "r²SCAN+U (U = 1 eV on V)", "starting_structure": "a calculated one from the Alexandria database"}, "values": {"magnetic_order": "ferromagnetic", "kind_of_order_is_decided_in_this_method": false, "net_moment_μB_per_formula_unit": 2.0, "magnetisation_T": 0.14, "site_moments_μB": {"V": 1.54}, "list_of_orders": [{"order": "spins opposed in none of the V–V pairs at 6.03 Å, none at 6.18 Å and all at 6.24 Å", "energy_meV_per_magnetic_atom": -0.2}, {"order": "spins opposed in none of the V–V pairs at 6.03 Å, all at 6.18 Å and none at 6.24 Å", "energy_meV_per_magnetic_atom": -0.2}, {"order": "spins opposed in all of the V–V pairs at 6.03 Å, all at 6.18 Å and all at 6.24 Å", "energy_meV_per_magnetic_atom": -0.1}, {"order": "spins opposed in none of the V–V pairs at 6.03 Å, all at 6.18 Å and all at 6.24 Å", "energy_meV_per_magnetic_atom": -0.1}, {"order": "parallel spins", "energy_meV_per_magnetic_atom": 0}]}, "ground_state": {"method": "r²SCAN+U", "program": "dft", "energy_above_hull_meV_per_atom": 71}, "notes_on_the_results": {"notes": ["By their coarse meshes of k-points, the list's energies can be several meV off.", "The lowest orders that were compared lie within 1 meV per magnetic atom of each other, so in this method the crystal would order only below about 10 K, if at all, unless other pairs of spins couple more strongly.", "The magnetic order is undecided, since the lowest states are too close to rank with confidence. One of them has opposed spins and no net moment, and the values are for another.", "No state is clearly lower than this one, of those found from nine collinear starts. The list's distances and energies, per V, are from rougher runs with fewer k-points, on the structure relaxed from parallel spins. With the full k-points, and relaxed only where that promised a gain, the best other state lies 0.2 meV per V lower. That is so slight that parallel spins are shown by convention. The gap depends on the order: in r²SCAN+U and on the same k-points, another state, with opposed spins and no net moment, has a gap that is 0.07 eV wider. The list leaves out further states, from −0.1 up.", "The electrons with a U may settle in several states, and this is the lowest that a search found in this cell."]}}